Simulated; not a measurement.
{"formula": "Cd3BeTe4", "space_group": "I-42m", "property": "point defect", "of": {"defect": "interstitial Cd"}, "method": {"name": "DD-RSH-CAM supercell at one k-point, with the atoms held where r²SCAN+rVV10 left them after a search in PBEsol, and corrected for its size", "program": "VASP 6.6.1, with our DFT code for the band gap and the permittivities, and pydefect 0.10.1 for the correction"}, "notes": ["Charges from +2 to 0 were calculated, in a supercell of 48 atoms whose images lie 11.8 Å apart. There, at one mean-value k-point, away from Γ, VASP relaxed eight defect structures with PBEsol, and then, with r²SCAN+rVV10, the best at each charge that the defect held. A relaxation stops, often at its first step in the second functional, once it is predicted to gain under 4 meV more in the first or 8 meV in the second, and that gain is counted. One that runs out of steps may have up to 50 meV left. The size correction (after Kumagai and Oba) uses a static permittivity of 10.1 to 10.4 by axis.", "Each charge's spin was chosen at a k-point that splits degenerate levels, and in PBEsol unless another came close there, so a higher one may be the true one. Only its likeliest places were calculated, so a lower one may have been missed. Only the nearest neighbours are listed, so longer bonds may be left out.", "The remaining notes are on the crystal's structure and ground state.", "The gap in r²SCAN+rVV10 is typically 20 to 30% too narrow, by our tests.", "With spin–orbit coupling a gap in r²SCAN+rVV10 is usually too narrow, so it needn't be nearer the real one than the gap without."], "caution": "Some of these results are doubtful; see the notes after them.", "values": {"host_band_gap_eV": 2.42, "stable_charges": [2, 1, 0], "further_charges_may_be_stable": true, "transition_levels": [{"charges": "+2/+1", "above_valence_band_eV": 1.35, "below_conduction_band_eV": 1.07}, {"charges": "+1/0", "above_valence_band_eV": 1.55, "below_conduction_band_eV": 0.87}]}, "structure": {"cell": {"a": 6.305, "c": 12.496}, "sites": [["Cd", "2a", 0, 0, 0], ["Cd", "4d", 0, 0.5, 0.25], ["Be", "2b", 0, 0, 0.5], ["Te", "8i", 0.2248, 0.2248, 0.3857]], "relaxed_in": "r²SCAN+rVV10", "starting_structure": "a calculated one from the Alexandria database"}, "ground_state": {"method": "r²SCAN+rVV10", "program": "our DFT code", "energy_above_hull_meV_per_atom": 15, "magnetic_order": "none"}, "notes_on_the_results": {"notes": ["VASP then ran DD-RSH-CAM on three of the defect's structures and on the perfect cell, with the atoms held. Those are the states that were stable in r²SCAN or might become so, and the hybrid hasn't tested any other charge. The valence-band top is the perfect cell's highest level, moved by r²SCAN's step from its k-point to the true top, and the gap of 2.4 eV is DD-RSH-CAM's by our DFT code. These values leave out spin–orbit coupling, which narrows the ground state's gap by 0.27 eV. DD-RSH-CAM's share of exact exchange falls from 100% at short range to 13% at long range, which is the inverse of the crystal's electronic permittivity, and is half way between at 0.4 Å.", "As the Fermi level rises through the gap, the defect's charge goes from +2 to +1, then 0. (+2/+1) lies 1.35 eV above the valence-band top and 1.07 eV below the conduction-band bottom. (+1/0) lies 1.55 eV above the valence-band top and 0.87 eV below the conduction-band bottom. No negative state was found to be stable in the gap.", "Counting from the valence-band top, the study from r²SCAN+rVV10's energies, in HSE06's gap of 2.1 eV, has (+2/+1) at 1.02 eV; (+1/0) at 1.26 eV. That puts (+2/+1) 1.05 eV and (+1/0) 0.80 eV below HSE06's conduction-band bottom.", "At a charge of +2, it has 4 Te at 2.80 Å, 2 Be at 3.20 Å and 4 Cd at 3.23 to 3.30 Å. At a charge of +1, with one unpaired electron and 55% of the atoms' spin on one Cd and two Te, it has 4 Te at 2.92 to 3.01 Å, 5 Cd at 2.93 to 3.23 Å and 1 Be at 3.43 Å. At a charge of 0, it has 5 Cd at 2.79 to 3.15 Å and 4 Te at 2.99 to 3.15 Å.", "No run was made at a negative charge, since the search stops where PBEsol shows no level of the defect's own for more electrons, so such a state isn't ruled out.", "The charge +1 is stable by only 0.10 eV, which is within this method's error, so it may not be stable at all."], "on_the_method": {"known_error": "This sort of defect wasn't checked systematically, but donors' levels deeper than 0.1 eV were 0.4 eV from measured ones on average, and anion vacancies' 0.2 eV."}}, "run_times": {"this_property": ["Our DFT code, r²SCAN DFPT permittivity and Born charges with their ground state (8 atoms, 75 k-points, 6×6×6 k-mesh for the density and further k-points of its own for the field's response): 26 s on 16 vCPUs (AMD EPYC).", "Our DFT code, RPA@r²SCAN dielectric matrix at one q-point with its ground state (8 atoms, 4 k-points, 1,036 empty bands, 150 eV screening cutoff): 32 s on 16 vCPUs (AMD EPYC).", "Our DFT code, DD-RSH-CAM single point (8 atoms, 75 k-points): 87 s on 16 vCPUs (AMD EPYC).", "Our DFT code, DD-RSH-CAM's screened stand-in single point with band energies (8 atoms, 75 k-points, bands at 2 k-points): 88 s on 16 vCPUs (AMD EPYC).", "Our DFT code, r²SCAN single point, 2 runs (8 atoms): 8 s (36 k-points) and 11 s (147 k-points) on 4 vCPUs (AMD EPYC).", "Our DFT code, r²SCAN single point with band energies, 2 runs (8 atoms, 36 k-points): 7 s (bands at 3 k-points) and 16 s (bands at 39 k-points) on 4 vCPUs (AMD EPYC).", "Our DFT code, HSE06 single point with band energies (8 atoms, 75 k-points, bands at 2 k-points): 69 s on 16 vCPUs (AMD EPYC).", "Our DFT code, r²SCAN single point with band energies (8 atoms, 75 k-points, bands at 4 k-points): 9 s on 4 vCPUs (AMD EPYC).", "Our DFT code, r²SCAN DFPT Γ-point phonons, permittivity and Born charges with their ground state (8 atoms, 75 k-points, 6×6×6 k-mesh for the density and further k-points of its own for the field's response): 51 s on 16 vCPUs (AMD EPYC).", "pydefect, finite-size charge corrections, 9 runs: 2 s each on 4 vCPUs, summing to 18 s.", "Its runs, timed or not, include those on the perfect crystal, and the semilocal search for the defect's structures."]}}